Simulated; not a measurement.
{"formula": "Y2In3SnTe6", "space_group": "C2/m", "property": "Mössbauer parameters", "of": {"nucleus": "119Sn"}, "method": {"name": "r²SCAN+rVV10", "program": "dft", "known_error": "In our tests its isomer shifts missed 27 measured ones by 0.12 mm/s on average, and its splittings were typically a quarter off, and too large for tin(II)."}, "notes": ["The parameters are for atoms at rest. Velocities are for the γ ray of 23.87 keV. The splitting has the sign of eQVzz, for the excited level's tabulated quadrupole moment Q of −132 mb (Stone, IAEA, INDC(NDS)-0833, 2021).", "The isomer shift is against CaSnO₃ or SnO₂, from the density at the nucleus by a straight line that is fitted to the measured shifts of 27 sites. How well it ranks similar crystals hasn't been tested.", "Spin–orbit coupling is left out, which can move the gradients at and beside In, Sn and Te. In our tests it moved some heavy elements' by next to nothing, and Bi's in Bi₂Se₃ by over half."], "values": {"sites": {"Sn": {"isomer_shift_mm_per_s": 3.46, "quadrupole_splitting_mm_per_s": -0.23, "Vzz_1e21_V_per_m2": 2.69, "asymmetry": 0.56, "Vzz_axis": "at 26° to its shortest bond (to Te)"}}}, "structure": {"cell": {"a": 19.929, "b": 4.354, "c": 9.266, "beta": 105.8}, "sites": [["Y", "4i", 0.3324, 0, 0.1645], ["In", "2a", 0, 0, 0], ["In", "4i", 0.3337, 0, 0.6626], ["Sn", "2c", 0, 0, 0.5], ["Te", "4i", 0.1652, 0, 0.601], ["Te", "4i", 0.1703, 0, 0.0722], ["Te", "4i", 0.4931, 0, 0.2467]], "relaxed_in": "r²SCAN+rVV10", "starting_structure": "a calculated one from the Alexandria database"}, "ground_state": {"method": "r²SCAN+rVV10", "program": "dft", "energy_above_hull_meV_per_atom": 66, "magnetic_order": "none"}, "notes_on_the_results": {"notes": ["At Sn, a coarser mesh of k-points changes the quadrupole splitting by 0.03 mm/s.", "By Löwdin's projections, Sn's valence shell holds 1.87 s and 1.95 p electrons, of which the p orbital along the axis of Vzz holds 0.63 electrons, and the two across it 0.66 each on average. These counts move charge from anions to cations, so they compare only between sites with like neighbours, and to about 0.03 electron. In our tests an imbalance of under 0.2 electron followed the gradient poorly. In a few test crystals an s electron was worth about +3.6 mm/s of shift, and a p electron −0.4."]}, "run_times": {"this_property": ["r²SCAN+rVV10 single point with electric field gradients, 2 runs (12 atoms): 21 s (525 k-points) and 25 s (288 k-points) on 16 vCPUs (AMD EPYC).", "r²SCAN+rVV10 single point (12 atoms, 288 k-points): 29 s on 16 vCPUs (AMD EPYC).", "Together these used 20 vCPU-minutes."]}}